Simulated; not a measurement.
{"formula": "ZrFeRhSi2", "space_group": "I-4m2", "property": "plasma frequency and Fermi velocity", "method": {"name": "r²SCAN", "program": "The DFT code and BoltzTraP2 26.3.1", "known_error": "In our tests on 28 metals, its plasma frequencies missed the measured ones by 13% in the median and were mostly too high, most of all in the magnets Fe and FeSn, at 1.7 and 2.6 times the measured."}, "notes": ["BoltzTraP2 interpolated the bands from 1018 irreducible k-points. The sums over the Fermi surface are at 300 K, without spin–orbit coupling, averaged over magnetic domains. The plasma frequency is Drude's, unscreened. All electrons are taken to have one mean free path λ, which isn't calculated. Correlations that make electrons heavier are left out.", "These are the figures of the magnetic order that is given, and can change much with that order.", "The remaining notes are on the crystal's structure and ground state.", "r²SCAN puts the magnetic metals Cr, Fe and Co too low in energy beside many of their compounds, so one that has been made can seem unstable, most of all where that element is among its competing phases.", "r²SCAN can give a metal moments that are too large, or that the real one lacks, and can choose the wrong order."], "caution": "The crystal's structure or ground state is in some doubt; see the notes after the results.", "structure": {"cell": {"a": 3.868, "c": 9.845}, "sites": [["Zr", "2a", 0, 0, 0], ["Fe", "2c", 0, 0.5, 0.25], ["Rh", "2d", 0, 0.5, 0.75], ["Si", "4e", 0, 0, 0.3816]], "relaxed_in": "r²SCAN", "starting_structure": "a calculated one from the Open Quantum Materials Database"}, "values": {"plasma_frequency_eV": 3.01, "rms_fermi_velocity_1e5_m_per_s": 3.01, "resistivity_times_mean_free_path_1e-16_ohm_m2": 17.3, "lowest_plasma_frequency_eV": 2.71, "highest_plasma_frequency_eV": 3.54, "resistivity_times_mean_free_path_along_best_axis_1e-16_ohm_m2": 13.4, "resistivity_times_mean_free_path_along_worst_axis_1e-16_ohm_m2": 20.2}, "ground_state": {"method": "r²SCAN", "program": "dft", "energy_above_hull_meV_per_atom": 49, "magnetic_order": "antiferromagnetic"}, "notes_on_the_results": {"notes": ["The plasma frequency is 2.71 eV in the ab plane and 3.54 along c, with a root mean square of 3.01. On their own k-mesh, these sums have 0.56 states per eV and atom at the Fermi level.", "The resistivity times λ is 20.2 × 10⁻¹⁶ Ω m² in the ab plane and 13.4 along c, with a harmonic mean of 17.3.", "The remaining notes are on the crystal's structure and ground state.", "In its magnetic order, a distortion strains the crystal by up to 1.2% and shifts atoms by up to 0.06 Å, which is averaged out in the structure that is given."]}, "run_times": {"this_property": ["r²SCAN single point with band energies, 6 runs (10 atoms, 768 k-points, spin-polarised): from 58 s (bands at 148 k-points) to 1.8 min (bands at 509 k-points) on 16 vCPUs, summing to 7.0 min.", "BoltzTraP2, band interpolation and Boltzmann transport, 3 runs (10 atoms, 14 bands): from 4 s (148 irreducible k-points) to 7 s (1,018 irreducible k-points) on 4 vCPUs (AMD EPYC), summing to 16 s.", "Together these used 1.9 vCPU-hours."]}}